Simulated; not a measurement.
{"formula": "V3Mn3Si2", "space_group": "R32", "property": "Bader charges", "method": {"name": "r²SCAN, with Bader's analysis of the density", "program": "our DFT code", "known_error": "In our tests on over 100 crystals, our DFT code's and VASP's mean charges of an element differed by 0.01 e in the median, and by about 0.3 e at most, in perchlorates, where our DFT code's match a calculation with all the electrons."}, "notes": ["A Bader charge is not an oxidation state: in a salt it's usually smaller, and in an alloy it also counts how the atoms share the space.", "Our own script averages the atoms' charges, and gives any maximum of the density on a bond between two like atoms of a non-metal or metalloid to those atoms.", "Electrons between the atoms, as in an electride, count as an atom's unless the density has a maximum there.", "The remaining notes are on the crystal's structure and ground state.", "r²SCAN can give a metal moments that are too large, or that the real one lacks, and can choose the wrong order."], "values": {"mean_charges_e": {"V": 0.77, "Mn": -0.09, "Si": -1.01}, "mean_basin_volumes_Å3": {"V": 10.0, "Mn": 11.8, "Si": 15.3}}, "structure": {"cell": {"a": 6.486, "c": 7.91}, "sites": [["V", "9d", 0.7513, 0, 0], ["Mn", "9e", 0.2537, 0, 0.5], ["Si", "6c", 0, 0, 0.2544]], "relaxed_in": "r²SCAN", "starting_structure": "a calculated one, made by putting other elements into a structure from the Materials Project or the Crystallography Open Database and relaxing it with the learned potential PET-OMat"}, "ground_state": {"method": "r²SCAN", "program": "our DFT code", "energy_above_hull_meV_per_atom": 33, "magnetic_order": "ferrimagnetic"}, "run_times": {"this_property": ["Our DFT code, r²SCAN single point with Bader charges (8 atoms, 1,024 k-points, spin-polarised): 64 s on 16 vCPUs (AMD EPYC)."]}}